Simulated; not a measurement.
{"property": "adsorption energy", "adsorbate": "APTES", "adsorbate_name": "(3-aminopropyl)triethoxysilane", "adsorbate_formula": "C9H23NO3Si", "surface": "TiN(111), with a full layer of O in the places of the next N", "series": ["Adsorption of APTES on TiN(111), changing how the surface is ended"], "definition": "The energy of the slab with one adsorbate, less those of the relaxed clean slab and the free adsorbate, so that a negative one means binding. It has no zero-point, thermal or spin–orbit term.", "method": "Plane-wave PAW DFT, with a dipole correction and Gaussian smearing of 0.2 eV, extrapolated to none. r²SCAN+rVV10 relaxed the slabs at a cutoff of 570 eV with a shifted 2×2 mesh, and their energies are single points with a shifted 3×3 mesh. rev-vdW-DF2 and vdW-DF2 each relaxed the lowest structure and its references again, with no search of its own (so a looser form may be lower in it) and with the slab scaled to its own lattice, at 510 eV (570 for vdW-DF2). The free adsorbate is in a box, at Γ with 0.01 eV of smearing, relaxed from a conformer that the learned potential OrbMol chose. The DFT code's cutoffs are the middle of a smooth edge, and its single points have its search for lower electronic states. The slab's runs have no spin.", "slab": "The slab was cut from the bulk crystal, with 7 atomic layers, of which 4 are Ti. The lowest 3 are held at the bulk's places. A held layer of O covers its back. Its pattern was then repeated in a wider cell. Its cell has 76 Ti, 57 N and 38 O, and one adsorbate on one side, which is 0.68 per nm².", "search": "The learned potential PET-MAD with D3 and another learned potential proposed poses from 240 starts and 48 further moves. DFT took a few steps in 10 trials, and went on to relax 4. The search was for the whole molecule, and didn't look for its reactions, whose products may lie much lower. Starts were put in contact, so a barrier may lie between the gas and a structure here.", "known_errors": "This sort of face wasn't checked against measurements. On others r²SCAN+rVV10 mostly bound small adsorbates too strongly, with mean errors of 23% for atoms, radicals and CO on bare metals, 31% for other molecules there and 41% on bare conducting compounds. Against the RPA on its own structures, on Cu, Ru, Mo and TiN, r²SCAN+rVV10 bound molecules more strongly by 0.42 eV on average (44%, in 38 cases), and atoms and radicals by 0.45 eV (12%, in 17). rev-vdW-DF2 did so by 21% and 13%. In 70 random cases, two searches that were at least as thorough as this one differed by over 0.05 eV in five (by up to 1.2 eV, or about 50%), and in a sixth only one of them found a minimum with the molecule whole. So a lower structure is missed in a few per cent or more. In 25 cases, 1.3 to 2 times the area moved the energy by 0.02 eV on average (1%), and 0.19 at most. On ten metallic faces two more held layers moved CO's and O's energies by 0.06 eV on average (2%), and by 0.13 at most.", "notes": ["The full, ordered layer is an idealised ending.", "Relaxed again without the slab, the molecule ended 0.02 eV below its first form in r²SCAN+rVV10, and the energies count from that lower one, which needn't be the lower in the other functionals."], "adsorption_energy_eV": {"r²SCAN+rVV10": -1.89, "rev-vdW-DF2": -1.73, "vdW-DF2": -2.31}, "agreement": "The 3 functionals agree on the sign. They span 0.58 eV, or 31% of r²SCAN+rVV10's value.", "in_r²SCAN+rVV10": {"geometry": {"about": "A bond here is a distance within 0.4 Å of the sum of two covalent radii, or 0.3 Å with H.", "binding": "Its N is bonded to 1 Ti of the surface. Within the slab 3 Ti–N bonds opened.", "bonds_to_the_surface": {"adsorbate N (which had bonds to 1 C and 2 H) to surface Ti (which had 3 N and 3 O among its neighbours)": {"ang": [2.08], "bond_index_ICOBI": [0.56]}}, "height_of_its_lowest_N_over_the_outermost_O_ang": 2.56, "its_most_changed_bonds_free_and_adsorbed_ang": {"C–N": [[1.458, 1.499]], "N–H": [[1.013, 1.043], [1.014, 1.017]], "Si–O": [[1.642, 1.622], [1.638, 1.644], [1.633, 1.631]]}, "angles_free_and_adsorbed_deg": {"at its bonded N": [[106.3, 110.3, 110.5], [106.1, 110.5, 111.5]]}, "largest_move_in_the_slab_but_for_H_ang": {"Ti": 1.44}, "shortest_distance_to_its_periodic_images_ang": 5.12}, "parts_of_the_energy_eV": {"straining_the_slab": 1.42, "straining_the_adsorbate": 0.32, "between_its_periodic_images_without_the_slab": -0.01, "joining_the_two_in_those_shapes": -3.62}, "rVV10's_term_within_the_whole_eV": -0.6, "bader_charges_e": {"net_on_the_adsorbate's_atoms": 0.22, "at_its_closest_bonds_before_and_after": {"adsorbate N (which had bonds to 1 C and 2 H)": [-1.07, -1.19], "surface Ti (which had 3 N and 3 O among its neighbours)": [2.09, 2.19]}}, "dipole_of_the_free_adsorbate_debye": 2.89, "work_function_clean_and_covered_eV": [5.63, 3.91], "d_band_centre_of_the_clean_site_from_the_fermi_level_eV": {"Ti": 0.69}, "other_relaxed_structures": [{"binding": "2 of its O are each bonded to 1 Ti of the surface. Within the slab 3 Ti–N bonds opened.", "closest_bonds": ["adsorbate O (which had bonds to 1 C and 1 Si) to surface Ti (which had 3 N and 3 O among its neighbours), 2.15 Å", "adsorbate O (which had bonds to 1 C and 1 Si) to surface Ti (which had 3 N and 3 O among its neighbours), 2.16 Å"], "energy_from_the_same_zero_eV": -1.84}], "structure": {"about": "In Å, from the slab's nearest atom, with z along the outward normal.", "cell_ang": [[13.02, 0.0, 0.0], [-6.51, 11.276, 0.0], [0.0, 0.0, 33.0]], "adsorbate": ["N -0.01 -0.07 2.08", "C 0.63 -1.33 2.59", "C -0.09 -1.94 3.77", "C -1.51 -2.45 3.46", "Si -2.92 -1.26 3.77", "O -2.82 -0.64 5.28", "C -3.63 -1.03 6.39", "C -3.29 -2.42 6.88", "O -2.69 -0.04 2.70", "C -3.59 1.09 2.58", "C -2.80 2.38 2.63", "O -4.38 -1.94 3.64", "C -5.00 -2.29 2.39", "C -5.96 -3.44 2.61", "H -1.02 -0.03 2.33", "H 0.42 0.74 2.51", "H 0.66 -2.06 1.77", "H 1.67 -1.09 2.83", "H 0.53 -2.79 4.09", "H -0.10 -1.24 4.61", "H -1.73 -3.31 4.10", "H -1.56 -2.83 2.43", "H -3.45 -0.29 7.17", "H -4.69 -0.98 6.11", "H -2.23 -2.49 7.13", "H -3.52 -3.16 6.12", "H -3.86 -2.66 7.78", "H -4.32 1.05 3.39", "H -4.12 0.99 1.63", "H -2.07 2.42 1.81", "H -2.28 2.49 3.58", "H -3.47 3.23 2.50", "H -5.52 -1.41 2.01", "H -4.23 -2.56 1.65", "H -5.43 -4.33 2.94", "H -6.48 -3.67 1.68", "H -6.70 -3.17 3.36"], "nearest_atoms_of_the_slab": ["Ti 0.00 0.00 0.00", "O -3.10 -3.37 -0.51", "O -0.71 -1.62 -0.37", "O -1.06 1.42 -0.36", "O -3.44 -0.40 -0.49", "O -5.83 -2.17 -0.52", "O -3.78 2.57 -0.51", "O 2.04 -2.77 -0.49", "O -5.49 -5.14 -0.51", "O -8.23 -3.96 -0.51", "O -6.18 0.78 -0.51", "O 1.76 0.20 -0.36", "O -1.38 4.36 -0.51", "Ti -4.80 -3.57 -1.46", "Ti 0.35 -2.94 -1.53", "Ti -2.73 1.16 -1.53", "O -0.35 -4.55 -0.51", "Ti -5.11 -0.59 -1.42", "Ti -7.54 -2.37 -1.45", "Ti -7.21 -5.35 -1.44", "Ti -5.48 2.38 -1.45", "Ti -2.40 -1.75 -1.52", "Ti -3.07 4.13 -1.40", "Ti -0.33 2.95 -1.52", "O -4.11 5.54 -0.51", "N 1.05 -1.42 -2.71", "N 0.70 1.63 -2.71", "N -1.77 -0.20 -2.71"]}}, "as_the_other_functionals_relaxed_it": {"rev-vdW-DF2": {"lattice_longer_by_percent": 0.1, "bond_from_its_N_to_Ti_ang": 2.09}, "vdW-DF2": {"lattice_longer_by_percent": 2.5, "bond_from_its_N_to_Ti_ang": 2.15}}, "orbital_levels_from_the_vacuum_eV": {"about": "An empty level within 1.2 eV of the vacuum is left out.", "r²SCAN+rVV10": {"free_adsorbate": {"highest_filled": -5.28}}}, "runs_below": "They are those on the slab with its adsorbate, and any that ran out of memory. The references' had like inputs, and are left out with their warnings. The first steps were stopped after six on purpose, which the DFT code can call a failure.", "run_times": ["relaxations with a learned potential, and not DFT (208 atoms): 81 s on one shared H100.", "search for poses with the learned potential PET-MAD-S 1.6.0 and D3 (208 atoms): 2,022 s on 16 vCPUs (Intel Xeon).", "run in the DFT code that needed more memory, 10 runs: 135 to 739 s each on 8 vCPUs (AMD EPYC, Intel Xeon).", "r²SCAN+rVV10 first steps from several poses in the DFT code, 3 runs (208 atoms): 1,452 to 3,616 s each on 16 vCPUs (AMD EPYC, Intel Xeon).", "r²SCAN+rVV10 relaxation, 4 runs (208 atoms): 1,811 to 3,464 s each on 16 vCPUs (Intel Xeon).", "r²SCAN+rVV10 single point, 4 runs (208 atoms): 408 to 778 s each on 32 vCPUs (AMD EPYC, Intel Xeon).", "rev-vdW-DF2 relaxation (208 atoms): 1,155 s on 16 vCPUs (Intel Xeon).", "rev-vdW-DF2 single point (208 atoms): 429 s on 32 vCPUs (Intel Xeon).", "vdW-DF2 relaxation (208 atoms): 1,200 s on 16 vCPUs (AMD EPYC).", "vdW-DF2 single point (208 atoms): 185 s on 32 vCPUs (Intel Xeon).", "run in the DFT code that needed more memory: 967 s on 16 vCPUs (AMD EPYC)."]}